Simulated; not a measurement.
{"formula": "Y3RuZn", "space_group": "Fmmm", "property": "orbital make-up of the electronic states", "method": {"name": "r²SCAN, with Löwdin's projections of the states", "program": "our DFT code", "known_error": "In our tests on 61 crystals, our DFT code and VASP agreed within 0.05 eV on a centre and 1 point on a share nine times in ten, but another choice of orbitals often changes a share by 10 to 60% of itself, and typically moves a centre by 0.1 eV, or by 0.3 for an early metal's d and 0.7 for a metal's p."}, "notes": ["Our DFT code projects the states on free atoms' orbitals, made orthogonal by Löwdin's method, and our own script averages over energy, so counts and shares are approximate.", "A shell's centre is the mean energy of the middle 80% of its filled states, over all its element's atoms, and its marks are the means around their 10% and 90% points. Its count includes its share of the bonds, so a formally empty shell has one too.", "In our tests against measurement (in arXiv:1505.05245 and arXiv:2007.11150), r²SCAN put the d states of Zn and Cd 1.6 to 3.2 eV too high.", "Energies are from the Fermi level, and states are counted down to −12 eV, or −17 for Y 4d and Zn 3d. A shell may have gaps between its marks, so its centre is a mean and needn't be a level. Weight in a distant band can pull a mark far out, and the centre too.", "Densities of states are of both spins, and are converged to about 5%, except beside narrow peaks and in dips. Those at the Fermi level are averaged over about 0.1 eV, so beside a steep edge they take in its tail.", "The rest of the states lies in shells that aren't named, such as most elements' outer s, or in no orbital, as between the atoms. Most metals' empty p shells aren't projected on, so their neighbours' counts and shares take in part of that weight.", "The d shell of Y is wide enough to take in part of the neighbours' states, so its weight in the filled states and at the Fermi level can be too high."], "values": {"filled_shells": {"Y 4d": {"electrons_per_atom": 2.1, "centre_eV": -1.68, "lower_mark_eV": -3.4, "upper_mark_eV": -0.3}, "Ru 4d": {"electrons_per_atom": 7.5, "centre_eV": -2.01, "lower_mark_eV": -2.8, "upper_mark_eV": -1.0}, "Zn 3d": {"electrons_per_atom": 9.9, "centre_eV": -7.12, "lower_mark_eV": -7.5, "upper_mark_eV": -6.9}}, "states_at_the_fermi_level_per_eV_per_atom": 0.75, "mean_states_per_eV_per_atom_in_ranges_from_the_fermi_level": {"−1.5 to 0 eV": 0.8, "−0.3 to 0 eV": 0.68, "0 to 0.3 eV": 0.69, "0 to 1.5 eV": 0.85}, "shares_at_the_fermi_level_percent": {"Y 4d": 68, "Ru 4d": 11, "the rest": 20}, "states_at_the_fermi_level_per_eV_per_atom_of_its_element": {"Y 4d": 0.85, "Ru 4d": 0.42, "Zn 3d": 0.012}}, "structure": {"cell": {"a": 6.388, "b": 9.487, "c": 15.711}, "sites": [["Y", "8i", 0, 0, 0.1964], ["Y", "16m", 0, 0.1863, 0.3946], ["Ru", "8f", 0.25, 0.25, 0.25], ["Zn", "8g", 0.1906, 0, 0]], "relaxed_in": "r²SCAN", "starting_structure": "a calculated one from the Alexandria database"}, "ground_state": {"method": "r²SCAN", "program": "our DFT code", "energy_above_hull_meV_per_atom": 31, "magnetic_order": "none"}, "notes_on_the_results": {"notes": ["Within 1.5 eV of the Fermi level the density of states, per eV and atom and averaged over about 0.1 eV, is highest (1.12) at −1.35 eV. Within 1.5 eV of the Fermi level it is lowest (0.59) at −0.70 eV."]}, "run_times": {"this_property": ["Our DFT code, r²SCAN single point with density of states (10 atoms, 7×7×7 k-mesh, 13×13×13 k-mesh for the density of states): 38 s on 16 vCPUs (AMD EPYC)."]}}